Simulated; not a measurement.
{"formula": "Ti4TaZn3", "space_group": "P4/mmm", "property": "magnetic ground state among collinear orders", "method": {"name": "r²SCAN", "program": "dft", "known_error": "On metals with no moment on V to Ni or in an f shell in our tests, it told rightly whether a magnet has a net moment or is an antiferromagnet in 4 of 7, gave moments to 7 of 18 that have no magnetic order, and made weak magnets' moments several times too large. Its competing phases and elements may have used any of our builds. Put on one zero, their energies agreed within 0.13 meV per atom in nine of ten, but about one magnetic run in fifty ended in another state."}, "notes": ["The moments are spins alone, and a site's is that within a sphere whose radius is about 0.4 of its atom's shortest bond.", "A label such as Ti1 counts that element's sites, in the structure's order.", "The values with spin–orbit coupling rest on a further run, with no atom moved and the spins started along c. All the others leave it out.", "r²SCAN can give a metal moments that are too large, or that the real one lacks, and can choose the wrong order."], "caution": "Some of these results are doubtful; see the notes after them.", "structure": {"cell": {"a": 3.227, "c": 12.332}, "sites": [["Ti", "2g", 0, 0, 0.1322], ["Ti", "2g", 0, 0, 0.3788], ["Ta", "1c", 0.5, 0.5, 0], ["Zn", "1d", 0.5, 0.5, 0.5], ["Zn", "2h", 0.5, 0.5, 0.2548]], "relaxed_in": "r²SCAN", "starting_structure": "a calculated one from the Alexandria database"}, "values": {"magnetic_order": "antiferromagnetic", "kind_of_order_is_decided_in_this_method": true, "net_moment_μB_per_formula_unit": 0.0, "site_moments_μB": {"Ti1": [0.84, -0.84], "Ti2": [0.65, -0.65]}, "with_spin_orbit": {"sizes_of_spin_moments_μB": {"Ti": {"from": 0.66, "to": 0.83}}}, "without_it_on_the_same_k_points": {"sizes_of_spin_moments_μB": {"Ti": {"from": 0.67, "to": 0.85}}}, "list_of_orders": [{"order": "the ground state's order (spins opposed in none of the Ti2–Ti2 pairs at 2.99 Å and all of the Ti1–Ti1 pairs at 3.23 Å)", "energy_meV_per_magnetic_atom": -33}, {"order": "spins opposed in all of the Ti2–Ti2 pairs at 2.99 Å and all of the Ti1–Ti1 pairs at 3.23 Å (0.3 μB on Ti)", "energy_meV_per_magnetic_atom": -3.6}, {"order": "spins opposed in all of the Ti2–Ti2 pairs at 2.99 Å (0.5 μB on only half of the Ti)", "energy_meV_per_magnetic_atom": -1.2}, {"order": "parallel spins (0.5 μB on only half of the Ti)", "energy_meV_per_magnetic_atom": 0}]}, "ground_state": {"method": "r²SCAN", "program": "dft", "energy_above_hull_meV_per_atom": 41}, "notes_on_the_results": {"notes": ["By their coarse meshes of k-points, the list's energies can be several meV off.", "Spins are parallel out to 3.04 Å, and opposed in all of the Ti1–Ti1 pairs at 3.23 Å and in all of the Ti2–Ti2 pairs at 3.23 Å.", "This is the lowest state found from 21 collinear starts. The list's distances and energies, per Ti, are from rougher runs with fewer k-points, on one structure close to the final one. With the two compared states relaxed and with the full k-points, this state lies 16.1 meV per Ti below parallel spins."]}}